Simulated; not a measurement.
{"formula": "Ba2CaBi2CuF14", "space_group": "C2/c", "property": "relaxed structure and formation energy", "method": {"name": "r²SCAN+U (U = 3 eV on Cu)", "program": "dft", "known_error": "On oxides, oxysalts and halides of mono- and divalent Cu in our tests, each left out of the fit of its elements' energies, it missed measured formation enthalpies by 0.02 eV per atom on average. Its competing phases and elements may have used any of our builds. Put on one zero, their energies agreed within 0.13 meV per atom in nine of ten, but about one magnetic run in fifty ended in another state."}, "notes": ["The values with spin–orbit coupling rest on a further run, with no atom moved and the spins started along c. All the others leave it out. In our tests on four compounds of Pb, formation energies lay 0.12 eV per atom below measured enthalpies on average without the coupling, and 0.03 below with it.", "The hull is built from a list of measured and predicted phases of these elements, in the same method. Most of those were relaxed by a learned potential and then loosely by DFT, which in a few left the potential's cell as it was.", "The energies of the metals with a U, and of O₂, F₂ and Cl₂, each have a shift that is fitted to measured formation enthalpies.", "A label such as F1 counts that element's sites, in the structure's order.", "Our list of phases has no other structure of this formula, so none was compared.", "The relaxed crystal is itself among the listed phases, one from the Materials Project.", "In our tests on five chlorides and bromides, the gap in r²SCAN with a U was up to 1.5 eV too narrow. We have tested no fluoride, whose gap may be several eV too narrow.", "r²SCAN+U can choose the wrong magnetic order, or give one to a crystal that really has none.", "Where Cu is beyond divalent, the gap and the moments can be false: r²SCAN with a U gave both to LaCuO₃, whose films are paramagnetic metals (Wang et al., arXiv:2504.07369, 2025)."], "caution": "Some of these results are doubtful; see the notes after them.", "values": {"formation_energy_eV_per_atom": -3.212, "energy_above_hull_meV_per_atom": 54, "band_gap_eV": 2.94, "gap_is_direct": true, "least_direct_gap_eV": 2.94, "density_g_per_cm3": 5.64, "volume_Å3_per_atom": 15.63, "magnetic_order": "ferromagnetic", "kind_of_order_is_decided_in_this_method": false, "net_moment_μB_per_formula_unit": 1.0, "formation_energy_with_spin_orbit_eV_per_atom": -3.153, "band_gap_with_spin_orbit_eV": 2.93, "dimensions_of_bonding": 3, "is_polar": false, "nearest_neighbours_Å": {"Cu–F": 1.89, "Bi–F": 2.18, "Ca–F": 2.23, "Ba–F": 2.59}, "neighbours": {"Ba": "9 F at 2.59 to 2.93 Å", "Ca": "8 F at 2.23 to 2.51 Å", "Bi": "7 F at 2.18 to 2.55 Å", "Cu": "6 F (2 at 1.89, 2 at 2.00 and 2 at 2.35 Å) [CuF₆ octahedron, uneven bonds, angles 84 to 96°]", "F1": "1 Cu at 2.00 Å, 1 Ca at 2.43 Å, 1 Bi at 2.55 Å and 1 Ba at 2.85 Å", "F2 and F4": "1 Ca at 2.23 to 2.31 Å, 1 Bi at 2.26 Å and 1 Ba at 2.59 to 2.71 Å", "F3": "1 Cu at 1.89 Å, 1 Bi at 2.49 Å (Cu–F–Bi 106°) and 1 Ba at 2.85 Å", "F5": "1 Bi at 2.33 Å, 1 Cu at 2.35 Å (Bi–F–Cu 105°) and 2 Ba at 2.76 and 2.82 Å", "F6": "1 Bi at 2.18 Å, 1 Ca at 2.51 Å and 1 Ba at 2.73 Å", "F7": "1 Bi at 2.22 Å and 2 Ba at 2.72 and 2.93 Å"}, "shortest_distances_of_other_pairs_Å": {"Bi–Cu": 3.53, "Ca–Bi": 3.69, "Ba–Bi": 3.82}, "lowest_mixture_of_other_formulas": [{"formula": "Ba4Bi3F17", "space_group": "P1", "share_of_atoms": 0.6, "formation_energy_eV_per_atom": -3.461, "structure_is_from": "the Materials Project"}, {"formula": "CaCuF4", "space_group": "I4/mcm", "share_of_atoms": 0.3, "formation_energy_eV_per_atom": -3.088, "structure_is_from": "the Materials Project"}, {"formula": "BiF3", "space_group": "Pnma", "share_of_atoms": 0.1, "formation_energy_eV_per_atom": -2.628, "structure_is_from": "the Materials Project"}], "energy_above_that_mixture_meV_per_atom": 54}, "structure": {"cell": {"a": 13.954, "b": 5.419, "c": 16.543, "beta": 91.68}, "sites": [["Ba", "8f", 0.1884, 0.419, 0.3831], ["Ca", "4e", 0, 0.9679, 0.25], ["Bi", "8f", 0.0984, 0.4786, 0.1209], ["Cu", "4a", 0, 0, 0], ["F", "8f", 0.0204, 0.1213, 0.3877], ["F", "8f", 0.0362, 0.3587, 0.8275], ["F", "8f", 0.0705, 0.2933, 0.9844], ["F", "8f", 0.1172, 0.2647, 0.2378], ["F", "8f", 0.1424, 0.2152, 0.5302], ["F", "8f", 0.1507, 0.2163, 0.6962], ["F", "8f", 0.2461, 0.1017, 0.8886]], "relaxed_in": "r²SCAN+U (U = 3 eV on Cu)", "before_relaxation": {"source": "a calculated one from the Materials Project", "space_group": "C2/c", "cell": {"a": 14.438, "b": 5.55, "c": 16.367, "beta": 90.19}, "sites": [["Ba", "8f", 0.186, 0.4017, 0.3742], ["Ca", "4e", 0, 0.9289, 0.25], ["Bi", "8f", 0.1113, 0.4388, 0.1208], ["Cu", "4a", 0, 0, 0], ["F", "8f", 0.0213, 0.1077, 0.3878], ["F", "8f", 0.0224, 0.3851, 0.832], ["F", "8f", 0.0727, 0.2886, 0.987], ["F", "8f", 0.1217, 0.1887, 0.2347], ["F", "8f", 0.1502, 0.234, 0.5389], ["F", "8f", 0.1681, 0.3049, 0.7129], ["F", "8f", 0.2409, 0.1406, 0.895]]}}, "notes_on_the_results": {"notes": ["DFT reaches this structure both by itself and after a learned potential has taken the relaxation's first steps. No distortion of lower symmetry was looked for, except any that an order of spins or orbitals brings, so the crystal may be unstable against one.", "The lowest orders that were compared lie within 1 meV per magnetic atom of each other, so in this method the crystal would order only below about 10 K, if at all, unless other pairs of spins couple more strongly.", "The crystal's relaxation moved far from the starting structure.", "Through its 9 F, Ba shares a face with 1 Bi, edges with 1 Ba, 1 Ca, 2 Bi and 1 Cu, and corners with 2 Ba, 2 Ca, 2 Bi and 2 Cu. Through its 8 F, Ca shares edges with 2 Ba and 4 Bi, and corners with 4 Ba and 2 Cu. Through its 7 F, Bi shares a face with 1 Ba, edges with 2 Ba, 2 Ca and 1 Cu, and corners with 2 Ba and 1 Cu. Through its 6 F, Cu shares edges with 2 Ba and 2 Bi, and corners with 4 Ba, 2 Ca and 2 Bi.", "The formation energy is relative to bcc Ba, fcc Ca, rhombohedral Bi, Cu's fitted energy and F₂'s fitted energy.", "The magnetic order is undecided, since the lowest states are too close to rank with confidence.", "Occupations of the d shells' natural orbitals, out of 1 for each spin, with U = 3 eV on Cu: Cu, majority 1.00 × 2, 0.99 × 3 and minority 1.00 × 3, 0.99, 0.21.", "The electrons with a U may settle in several states, and this is the lowest that a search found in this cell.", "The band gap is direct, at the zone-boundary point k = (0.5, 0.5, 0). Both edges of the gap belong to the minority spin. Here k is in the reciprocal axes of the conventional cell."]}, "run_times": {"relaxation_and_ground_state": ["The learned potential PET-MAD, first guess at the structure, which DFT may not use (40 atoms): 30 s on 4 vCPUs (AMD EPYC).", "r²SCAN+U single point, 11 runs (spin-polarised): from 7 s (40 atoms, 12 k-points, light settings) to 68 s (40 atoms, 80 k-points) on 16 vCPUs, summing to 5.4 min.", "r²SCAN+U single point, 8 runs (light settings): from 25 s (40 atoms, 12 k-points, spin-polarised) to 99 s (80 atoms, 12 k-points, spin-polarised) on 4 vCPUs, summing to 6.6 min.", "r²SCAN+U search for the lowest filling of the orbitals (40 atoms, 9 k-points, spin-polarised, light settings): 1.8 min on 16 vCPUs (Intel Xeon).", "r²SCAN+U search for the lowest filling of the orbitals, 2 runs (40 atoms, spin-polarised, light settings): 55 s (9 k-points) and 2.0 min (5 k-points) on 4 vCPUs.", "r²SCAN+U relaxation (40 atoms, 24 k-points, spin-polarised, 6 steps): 55 s on 16 vCPUs (Intel Xeon).", "r²SCAN+U relaxation (40 atoms, 12 k-points, spin-polarised, 7 steps): 6 s on one H100 GPU.", "r²SCAN+U single point with band energies (40 atoms, 80 k-points, bands at 38 k-points, spin-polarised): 69 s on 16 vCPUs (AMD EPYC).", "r²SCAN+U single point with band energies, 2 runs (40 atoms, spin-polarised): 46 s (12 k-points, bands at 11 k-points) and 3.1 min (80 k-points, bands at 7 k-points) on 4 vCPUs (Intel Xeon 6975P-C).", "r²SCAN+U+SOC single point with band energies (40 atoms, 12 k-points, bands at 11 k-points): 65 s on 16 vCPUs (Intel Xeon 6975P-C).", "Together these used 3.7 vCPU-hours and 6 s of an H100."]}}